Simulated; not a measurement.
{"formula": "LiTl(NO3)2", "space_group": "C2/c", "property": "refractive index and optical absorption", "method": {"name": "r²SCAN by independent particles, moved to HSE06's gap, without excitons, local fields, phonons or spin–orbit coupling", "program": "dft", "known_error": "In our tests on 54 crystals with direct gaps over 1.2 eV, it missed the refractive index measured below the gap by 3% on average, while Abbe numbers were about a quarter too high, and absorption near the edge was often only half the measured."}, "notes": ["Local fields, which are strong in a molecule or a molecular ion, would lower the index most along its bonds, and can halve the birefringence. If p, d or f levels of Tl form a band edge, spin–orbit coupling mixes them, which can brighten a weak or forbidden transition, though not one that parity forbids, and can shrink the spread between polarisations.", "The nitrate ion also absorbs light near 4.1 eV, by an excitation within the ion, which a band gap leaves out (in water at 303 nm: Holliman et al., 2017, Sci. Rep. 7, 11105).", "Coordinates of k are in the reciprocal axes of the conventional cell.", "The remaining notes are on the crystal's structure and ground state.", "The gap in r²SCAN is typically 20 to 30% too narrow, by our tests."], "caution": "Some of these results are doubtful; see the notes after them.", "values": {"refractive_index_at_long_wavelengths": 1.78, "electronic_permittivity": 3.17, "refractive_index_at_589_nm": 1.82, "refractive_index_at_589_nm_by_polarisation": {"at 25° from c": 1.61, "along b": 1.91, "at 43° from a": 1.93}, "birefringence_at_long_wavelengths": 0.287, "birefringence_at_589_nm": 0.312, "abbe_number": 27, "onset_of_direct_absorption_at_1_per_μm_eV": 4.72, "onset_above_band_gap_eV": 0.0, "onset_of_direct_absorption_at_10_per_μm_eV": 4.79, "direct_absorption_at_589_nm_per_μm": 0, "efficiency_of_an_ideal_solar_cell_0.5_μm_thick_by_direct_absorption_percent": 0.0}, "structure": {"cell": {"a": 8.692, "b": 9.993, "c": 6.346, "beta": 107.87}, "sites": [["Li", "4e", 0, 0.1206, 0.25], ["Tl", "4e", 0, 0.5994, 0.25], ["N", "8f", 0.1995, 0.1182, 0.7236], ["O", "8f", 0.0814, 0.1679, 0.5771], ["O", "8f", 0.178, 0.3128, 0.1896], ["O", "8f", 0.194, 0.0007, 0.2843]], "relaxed_in": "r²SCAN", "starting_structure": "a calculated one from the Alexandria database"}, "ground_state": {"method": "r²SCAN", "program": "dft", "energy_above_hull_meV_per_atom": 20, "magnetic_order": "none"}, "notes_on_the_results": {"notes": ["Every transition is moved up by 1.06 eV, which makes the least direct gap 4.72 eV, as in HSE06. That is also its band gap.", "The transition across r²SCAN's least direct gap, at the zone-boundary point k = (0.5, 0.5, 0), is weak: its Kane energy 2|p|²/m is 0.29 eV, as a mean over polarisations. The first transition at that point whose mean Kane energy is 1 eV or more lies 1.03 eV higher. But absorption is strong just above that gap, so the transition across the least direct gap doesn't describe the edge.", "Some polarisation reaches 1 per μm at 4.72 eV, and at 4.84 eV all of them do, a spread of 0.12 eV. The first polarisation lies at 31° from a and the last at 15° from c, 88° apart.", "Up to 12 eV, the mean ε₂, smoothed by 0.1 eV, has peaks of 6.4 at 6.9 eV and 2.7 at 8.4 eV.", "Spin–orbit coupling, which is left out, narrows the least direct gap by 0.12 eV, and may move the onsets by as much.", "The onsets share the error of HSE06's gap. In our tests on crystals other than halides to which it gave 4 to 6 eV, HSE06 missed 14 measured band gaps by 0.4 eV on average, nearly always too narrow, and 28 edges of absorption by as much, either way."]}, "run_times": {"this_property": ["HSE06 single point with band energies (20 atoms, 3×3×3 k-mesh, bands at 5 k-points): 31 s on 16 vCPUs (Intel Xeon).", "r²SCAN single point with independent-particle optics (20 atoms, 75 k-points, 120 bands, k·p interpolation between the k-points): 57 s on 4 vCPUs (Intel Xeon).", "r²SCAN single point with independent-particle optics (20 atoms, 75 k-points, 1 k-point for the optics, 34 empty bands): 18 s on 4 vCPUs (Intel Xeon).", "Together these used 13 vCPU-minutes."]}}